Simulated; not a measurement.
{"formula": "La4Al3Si", "space_group": "Pmm2", "property": "electric field gradients and quadrupole couplings", "method": {"name": "r²SCAN", "program": "dft", "known_error": "In our tests on 74 crystals, none a known magnet or with a U, 83 quadrupole couplings lay typically 10% from the measured ones, but small ones can be far off, and in four salts with nearly degenerate d orbitals Fe's Mössbauer splittings were mostly 1.6 to 3 times too large."}, "notes": ["The gradients are for atoms at rest. Vzz is the tensor's principal value of largest size. A coupling is the size of eQVzz/h, for the isotope's tabulated quadrupole moment Q (Stone, IAEA, INDC(NDS)-0833, 2021). A site's number counts its element's sites in the structure's order.", "The gradients are those of the magnetic state, whose order, uneven filling of the orbitals or slight distortion can give a site a gradient or an asymmetry that the structure's symmetry forbids. Where it makes a site's atoms differ, the largest is given. An NQR line leaves out the hyperfine field of that order, which would split it.", "The remaining notes are on the crystal's structure and ground state.", "r²SCAN can give a metal moments that are too large, or that the real one lacks, and can choose the wrong order."], "caution": "Some of these results are doubtful; see the notes after them.", "structure": {"cell": {"a": 4.249, "b": 4.643, "c": 11.692}, "sites": [["La", "1a", 0, 0, 0], ["La", "1b", 0, 0.5, 0.4991], ["La", "1c", 0.5, 0, 0.278], ["La", "1d", 0.5, 0.5, 0.7889], ["Al", "1a", 0, 0, 0.709], ["Al", "1b", 0, 0.5, 0.2012], ["Al", "1c", 0.5, 0, 0.5755], ["Si", "1d", 0.5, 0.5, 0.0737]], "relaxed_in": "r²SCAN", "starting_structure": "a calculated one from the Alexandria database"}, "values": {"sites": {"La1": {"Vzz_1e21_V_per_m2": -1.7, "asymmetry": 0.36, "isotope": "139La", "quadrupole_coupling_size_MHz": 8.48, "highest_NQR_line_MHz": 1.79}, "La2": {"Vzz_1e21_V_per_m2": -3.83, "asymmetry": 0.11, "isotope": "139La", "quadrupole_coupling_size_MHz": 19.1, "highest_NQR_line_MHz": 4.08}, "La3": {"Vzz_1e21_V_per_m2": 0.55, "asymmetry": 0.21, "isotope": "139La", "quadrupole_coupling_size_MHz": 2.75, "highest_NQR_line_MHz": 0.587}, "La4": {"Vzz_1e21_V_per_m2": 1.23, "asymmetry": 0.23, "isotope": "139La", "quadrupole_coupling_size_MHz": 6.14, "highest_NQR_line_MHz": 1.31}, "Al1": {"Vzz_1e21_V_per_m2": 0.3, "asymmetry": 0.11, "Vzz_axis": "along a", "isotope": "27Al", "quadrupole_coupling_size_MHz": 1.05, "highest_NQR_line_MHz": 0.314}, "Al2": {"Vzz_1e21_V_per_m2": 1.23, "asymmetry": 0.92, "Vzz_axis": "along a", "isotope": "27Al", "quadrupole_coupling_size_MHz": 4.38, "highest_NQR_line_MHz": 1.17}, "Al3": {"Vzz_1e21_V_per_m2": 0.15, "asymmetry": 0.2, "Vzz_axis": "along a", "isotope": "27Al", "quadrupole_coupling_size_MHz": 0.538, "highest_NQR_line_MHz": 0.16}, "Si": {"Vzz_1e21_V_per_m2": 1.36, "asymmetry": 0.76}}}, "ground_state": {"method": "r²SCAN", "program": "dft", "energy_above_hull_meV_per_atom": 33, "magnetic_order": "antiferromagnetic"}, "notes_on_the_results": {"notes": ["By Löwdin's projections, Al1's p orbital along the axis of Vzz holds 0.73 electrons, and the two across it 0.83 each on average; Al2's p orbital along the axis of Vzz holds 0.65 electrons, and the two across it 0.83 each on average; Al3's p orbital along the axis of Vzz holds 0.73 electrons, and the two across it 0.84 each on average. These counts move charge from anions to cations, so they compare only between sites with like neighbours, and to about 0.03 electron. In our tests an imbalance of under 0.2 electron followed the gradient poorly.", "At La1, La2, La3, La4 and Si, a coarser mesh of k-points may change the gradient by up to a quarter, or by 0.04 × 10²¹ V/m² where it is small.", "Where the asymmetry is near 1, Vzz's sign and axis say little."]}, "run_times": {"this_property": ["r²SCAN single point with electric field gradients, 2 runs (16 atoms, spin-polarised): 99 s (216 k-points) and 2.0 min (396 k-points) on 16 vCPUs (AMD EPYC).", "r²SCAN single point (16 atoms, 216 k-points, spin-polarised): 1.8 min on 16 vCPUs (AMD EPYC).", "Together these used 88 vCPU-minutes."]}}